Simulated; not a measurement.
{"formula": "Mg2ZnN2", "space_group": "I4/mmm", "property": "point defect", "of": {"defect": "Cr on Mg's site"}, "method": {"name": "HSE06 supercell at one k-point, with the atoms held where r²SCAN left them after a search in PBEsol, and corrected for its size", "program": "VASP 6.6.1, with our DFT code for the band gap and the permittivities, and pydefect 0.10.1 for the correction", "known_error": "Twelve levels of V to Ni in five semiconductors, none an oxide or halide, lay 0.2 eV too near the valence band on average and up to 0.75."}, "notes": ["Charges from +4 to +2 were calculated, in a supercell of 65 atoms whose images lie 10.0 Å apart. There, at one mean-value k-point, away from Γ, VASP relaxed 15 defect structures with PBEsol, and then, with r²SCAN, the best at each charge that the defect held. A relaxation stops, often at its first step in the second functional, once it is predicted to gain under 4 meV more in the first or 8 meV in the second, and that gain is counted. One that runs out of steps may have up to 50 meV left. The size correction (after Kumagai and Oba) uses a static permittivity of 11.7 to 12.7 by axis.", "Where Cr has a partly filled d or f shell, its levels are less sure, since its structures and spins come from semilocal functionals, and a hybrid too can misplace such a shell.", "Only the nearest neighbours are listed, so longer bonds may be left out."], "caution": "Some of these results are doubtful; see the notes after them.", "structure": {"cell": {"a": 3.128, "c": 12.132}, "sites": [["Mg", "4e", 0, 0, 0.3277], ["Zn", "2a", 0, 0, 0], ["N", "4e", 0, 0, 0.1504]], "relaxed_in": "r²SCAN", "starting_structure": "a calculated one, made by putting other elements into a structure from the Materials Project or the Crystallography Open Database and relaxing it with the learned potential PET-OMat"}, "values": {"host_band_gap_eV": 1.33, "stable_charges": null, "transition_levels": [{"charges": "+2/+1", "above_valence_band_eV": null, "below_conduction_band_eV": null}, {"charges": "+1/0", "above_valence_band_eV": null, "below_conduction_band_eV": null}]}, "ground_state": {"method": "r²SCAN", "program": "our DFT code", "energy_above_hull_meV_per_atom": 62, "magnetic_order": "none"}, "notes_on_the_results": {"notes": ["VASP then ran HSE06 on two of the defect's structures and on the perfect cell, with the atoms held. Those are the states that were stable in r²SCAN or might become so, with any other spin that lay lowest in PBEsol but that neither of the two could hold, and the hybrid hasn't tested any other charge. The valence-band top is the perfect cell's highest level, moved by r²SCAN's step from its k-point to the true top, and the gap of 1.3 eV is HSE06's by our DFT code.", "As the Fermi level rises through the gap, the defect's charge seems to go from +2 to +1, then 0. (+2/+1) isn't settled: at a charge of +1, a further electron may well be held like the one before it, but this method can't show by how much. (+1/0) isn't settled: at a charge of +1, a further electron may well be held like the one before it, but this method can't show by how much. It isn't known whether the defect can turn negative.", "Counting from the valence-band top, the study from r²SCAN's energies, in the same gap, has (+3/+2) at 0.26 eV; (+2/+1) not settled; (+1/0) not settled. Not all of that study's levels are settled.", "At a charge of +2, with two unpaired electrons and 86% of the atoms' spin on one Cr, it has 5 N at 1.83 to 2.13 Å, where Mg had 5 N at 2.15 to 2.23 Å.", "At a charge of +3, HSE06 leaves a force of 1.1 eV/Å, net of any in the perfect cell, on an atom of a localised state that misses being stable by 0.12 eV, so that state might gain up to some tenths of an eV by relaxing.", "The remaining notes are on the crystal's structure and ground state.", "The crystal lies 62 meV per atom above another structure of this formula, one from our own calculations in space group I4/mmm too but with its atoms arranged differently.", "At its size, the gap in r²SCAN is typically 20 to 40% too narrow, by our tests, and can be under half the real one."]}, "run_times": {"this_property": ["Our DFT code, r²SCAN single point (5 atoms, 144 k-points): 3 s on 4 vCPUs (Intel Xeon Platinum 8488C).", "Our DFT code, HSE06 single point with band energies (5 atoms, 243 k-points, bands at 2 k-points): 17 s on 16 vCPUs (Intel Xeon).", "Our DFT code, r²SCAN single point with band energies (5 atoms, 486 k-points, bands at 4 k-points): 3 s on 4 vCPUs (Intel Xeon 6975P-C).", "Our DFT code, r²SCAN DFPT Γ-point phonons, permittivity and Born charges with their ground state (5 atoms, 400 k-points, further k-points of its own for the field's response): 14 s on 16 vCPUs (AMD EPYC).", "pydefect, finite-size charge corrections, 20 runs: 1 to 3 s each on 4 vCPUs, summing to 45 s.", "Its runs, timed or not, include those on the perfect crystal, and the semilocal search for the defect's structures."]}}